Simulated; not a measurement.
{"formula": "Hf6Sn2As", "space_group": "P-62m", "property": "optical response and colour of a metal", "method": {"name": "r²SCAN", "program": "dft", "known_error": "In our tests on 21 metals, its reflectance near 633 nm missed the measured one by 4 percentage points in the median, but by 19 to 28 in copper, TiN and AuAl₂, and in an earlier test by 38 in VN."}, "notes": ["The spectrum is that of independent particles, without local fields or spin–orbit coupling. The free electrons' damping isn't calculated, but taken as 0.1 eV. The transitions between bands are smeared by 0.1 eV, and their lifetimes, which would smooth peaks and dips, are left out.", "A reflectance is a flat surface's at normal incidence, and the colour is that of its mirror reflection in daylight. They and ε are means over polarisations. The film is free-standing and has that mean ε, and the sunlight is AM1.5G. The sphere is far smaller than the wavelength, and a value for a range is a mean over photon energy. The dip is the lowest clear local minimum from 390 to 750 nm, and its place is only rough.", "The lowest plasmon is taken as the first energy at which ε₁ rises through zero with an ε₂ under 2, or under 5 if that zero is sharp. The strongest peak of energy loss can lie far higher. Over 8 eV ε₁ often grazes zero, so the plasmon can be many eV wide, and another zero could have counted. Its energy hasn't been tested against measurement."], "structure": {"cell": {"a": 7.559, "c": 3.813}, "sites": [["Hf", "3f", 0.2489, 0, 0], ["Hf", "3g", 0.6059, 0, 0.5], ["Sn", "2c", "1/3", "2/3", 0], ["As", "1b", 0, 0, 0.5]], "relaxed_in": "r²SCAN", "starting_structure": "a calculated one from the Alexandria database"}, "values": {"unscreened_plasma_energy_of_free_electrons_eV": 2.4, "least_unscreened_plasma_energy_over_polarisations_eV": 1.52, "polarisation_of_plasmon_and_onset": "along c", "lowest_plasmon_eV": 17.55, "interband_onset_eV": null, "reflectance_percent": {"450 nm": 44, "550 nm": 61, "633 nm": 55, "650 nm": 55}, "permittivity_at_633_nm": {"ε1": 4.3, "ε2": 24}, "dip_in_reflectance": {"wavelength_nm": 400, "reflectance_percent": 40}, "interband_ε2": {"0.5 eV": 43, "0.75 eV": 34, "1 eV": 34, "1.25 eV": 34, "1.5 eV": 31, "2 eV": 26, "3 eV": 11, "5 eV": 8.8}, "colour_CIELAB": {"L*": 81, "a*": -7, "b*": 13, "C*": 15}, "sunlight_absorbed_by_an_opaque_piece_percent": 44, "daylight_through_a_10_nm_film_percent": 20, "width_of_hyperbolic_range_eV": 0.0, "absorption_of_a_small_sphere_in_water_um2_per_um3": {"400 to 700 nm": 16, "700 to 1350 nm": 4.0}, "mean_interband_ε2_from_800_to_2500_nm": 34}, "ground_state": {"method": "r²SCAN", "program": "dft", "energy_above_hull_meV_per_atom": 0, "magnetic_order": "none"}, "notes_on_the_results": {"notes": ["The free electrons' plasma energy is 2.40 eV (1.5 across c and 3.6 along c). The plasmon is given for light polarised along c, where the crystal conducts best. That polarisation's ε₁ first rises through zero at 0.74 eV, but with an ε₂ of 22 that is too damped to count as a plasmon. The lowest zero that is sharp, or has little loss, is the plasmon at 17.55 eV.", "Up to 8 eV, the mean ε₂ of the transitions between bands has a local peak of 9.2 at 7.0 eV. For light polarised along c, the ε₂ of the transitions between bands is already over 1 at 0.3 eV, the lowest energy that is looked at, so no onset is given. A clear window, in which it stays under 1 just above the plasmon, is looked for only where the plasmon lies under 5 eV.", "At 633 nm, by axis, ε is 6.8 + 27i across c and −0.66 + 19i along c.", "The absorption of a small sphere of it in water has no strong, clear peak between 0.5 and 5 eV, but rises to 56 μm² per μm³ by 5 eV. The sphere's plasmon needs ε₁ near −3.5 and a small ε₂.", "From 4.10 eV to 4.99 eV, ε₁ is negative for one polarisation and positive for another, and that is the widest of several such stretches. But to count as hyperbolic it has to be larger in size than ε₂ in both, and no such range is 0.05 eV wide. Within that stretch it comes nearest at 4.45 eV, where ε is −2.1 + 11i across c and 2.3 + 12i along c."]}, "run_times": {"this_property": ["r²SCAN single point with independent-particle optics (9 atoms, 432 k-points, 185 bands, k·p interpolation between the k-points): 2.3 min on 4 vCPUs (AMD EPYC)."]}}